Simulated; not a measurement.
{"material": "Ruddlesden–Popper Sr₂TiO₄, as a (001) film at +2% biaxial strain", "wanted": "its permittivity, soft modes and gap, as a capacitor's dielectric", "series": ["Ruddlesden–Popper Sr₂TiO₄, as a (001) film under biaxial strain: the strain changes", "Ruddlesden–Popper A₂TiO₄, as a (001) film at +2% biaxial strain: A changes", "Ruddlesden–Popper Sr₂MO₄, as a (001) film at +2% biaxial strain: M changes", "Ruddlesden–Popper Srₙ₊₁TiₙO₃ₙ₊₁, as a (001) film at +2% biaxial strain: n changes"], "method": "Plane-wave PAW DFT in VASP 6.6.1 (a patched build, r10), at 0 K and without spin, in a neutral periodic cell, Sr₈Ti₄O₁₆. It has a cutoff of 600 eV, mostly the GW potentials, a correction for Pulay stress, and 8 k-points, moved a quarter of a step off Γ. The learned potential PET-MAD searched for distortions from 33 shaken starts, and PBEsol relaxed its lowest minimum. Each functional relaxed the atoms and the lattice itself, and went on downhill wherever a vibration at Γ was unstable, alone or with a strain, whose stiffness was taken from the learned potential. So only distortions with this cell's period were tried. The film is a bulk cell with no surfaces, which can stretch and shear out of its plane. Its strain is counted from the stress-free cell's lattice in the same functional, made tetragonal at its own volume, and is positive in tension. Force constants are by central differences: along all 81 directions in PBEsol, and along the soft and polar ones (24 in r²SCAN+rVV10 and 22 in the LDA) in the others, with PBEsol's between the rest. Optical permittivities and Born charges are by perturbation theory, which VASP doesn't have for meta-GGAs. So each permittivity that is labelled r²SCAN+rVV10 has that functional's structure and forces, but PBEsol's optical part and Born charges on that structure. For fields of 1 MV/cm, the atoms are relaxed at fixed strain under the field's forces on their zero-field Born charges, with the symmetry that the field leaves. Gaps are on a finer mesh through Γ. A hybrid's is for the r²SCAN+rVV10 structure, as PBEsol's gap there plus the hybrid's change from it on a coarse mesh. The dielectric-dependent hybrid is PBE0 with its share of exact exchange set to 1 over PBEsol's mean optical permittivity there.", "definitions": "Permittivities are relative and at fixed strain, for one domain with classical ions at 0 K, and have no part from moving walls, hopping defects or carriers. a, b and c are the conventional axes of the ideal Ruddlesden–Popper structure, as this cell deforms them. Where it shears them, values along a, b and c are along the three perpendicular directions that lie nearest to them. A mean is a third of the trace. A numerical range is for every force constant being 0.1 eV/Å² stiffer or softer, and a permittivity is given as over a value where a direction that carries a dipole is too flat to resolve. The permittivity between two fields is the change in electric displacement over the change in field, each applied to the relaxed cell. An axis's soft mode is the lowest transverse vibration that gives at least a tenth of the ions' permittivity along it, or else the one that gives most. Where several give about a tenth, a slight change in the forces can change which that is. Even with no strain, a film's plane can split equal vibrations, and so their share. A negative frequency is an imaginary one. A polar distortion is one that allows a polarisation which the ions on their ideal sites wouldn't, and may be only a dopant's off-centring. Shifts are from the nearest ideal sites, less the anions' mean shift. Their polarisation has no part from the electrons, and includes that of the atoms that move around a dopant or vacancy, which isn't ferroelectricity. Space groups hold within 0.012 Å, and coordinations are Hoppe's effective ones. A cell's framework is the bonds of the cations on Ti's sites, up to 1.3 times each one's mean length. The cell counts as its phase while it keeps most of the ideal framework's bonds, gains few others, and keeps roughly its shape, so it may be tilted, distorted, or rebuilt around a dopant.", "known_errors": ["Against measurements, where the first method is judged by marks that were set beforehand. In these checks alone, a cell with any polar distortion counts as having a 1/ε of 0, since none of the measured crystals is ferroelectric.", "1/ε of titanates and KTaO₃ at room temperature, in r²SCAN+rVV10, PBEsol and the LDA: 5 values are off by a mean 46%, 61% and 32%, or with signs −43%, −61% and −12% (mark 20%). That misses. Scored again afterwards, with each polar cell's own permittivity: 5 values are off by a mean 36%, 42% and 32%, or with signs −33%, −41% and −12%.", "1/ε of rutile, titanates and BaZrO₃ under 50 K, in r²SCAN+rVV10, PBEsol and the LDA: 6 values are off by a mean 32%, 49% and 31%, or with signs −27%, −49% and −2.7% (mark 20%). That misses.", "1/ε between undoped oxides or their axes, in r²SCAN+rVV10, PBEsol and the LDA: 20 changes are off by 23%, 24% and 26% of their mean size (mark 50%); the sign is right in 20, 20 and 20 of 20 (mark 80%). That passes. Scored again afterwards, with each polar cell's own permittivity: 20 changes are off by 24%, 26% and 26% of their mean size; the sign is right in 20, 19 and 20 of 20.", "Whether a crystal, alloy or strained film is ferroelectric when cold, in r²SCAN+rVV10, PBEsol and the LDA: it's right in 17, 15 and 17 of 19 (mark 80%). That passes.", "Anatase's soft mode under strain, with no measurement on strained rutile, in r²SCAN+rVV10, PBEsol and the LDA: 3 changes are off by 113%, 121% and 62% of their mean size (mark 50%); the sign is right in 3, 3 and 3 of 3 (mark 100%). That misses.", "SrTiO₃'s permittivity between ±1 MV/cm at room temperature, from a fit that is probably extrapolated, and which of two directions in rutile a field lowers more, in r²SCAN+rVV10, PBEsol and the LDA: 1 value is off by 39%, 54% and 17%, or with signs 39%, 54% and 17% (mark 30%); the sign is right in 1, 1 and 1 of 1 (mark 100%). That misses.", "Undoped oxides' soft modes at room temperature, in r²SCAN+rVV10, PBEsol and the LDA: 11 values are off by a mean 17%, 27% and 15%, or with signs −14%, −27% and −9% (mark 15%). That misses.", "Lattice constants from rutile to RuO₂, IrO₂ and SnO₂, in r²SCAN+rVV10, PBEsol and the LDA: 6 changes are off by 10%, 17% and 16% of their mean size (mark 20%); the sign is right in 6, 6 and 6 of 6 (mark 100%). That passes.", "Undoped oxides' lattice constants at room temperature, in r²SCAN+rVV10, PBEsol and the LDA: 12 values are off by a mean 0.2%, 0.3% and 1.2%, or with signs −0.2%, −0.3% and −1.2% (mark 0.5%). That passes.", "Undoped oxides' optical permittivity, which for the first method is PBEsol's on its structure, in r²SCAN+rVV10, PBEsol and the LDA: 7 values are off by a mean 15%, 16% and 15%, or with signs 15%, 16% and 15% (mark 10%). That misses.", "Undoped oxides' gaps, mostly optical ones, in HSE06, the dielectric-dependent hybrid, r²SCAN+rVV10, PBEsol and the LDA: 18 values are off by a mean 8%, 6%, 29%, 42% and 40%, or with signs −2.6%, 3.0%, −29%, −42% and −40% (mark 10%); 11 changes are off by 38%, 20%, 38%, 48% and 43% of their mean size (mark 50%); the sign is right in 10, 11, 10, 9 and 10 of 11 (mark 80%). That passes.", "A ferroelectric cell's permittivity is that of one frozen domain. So a dopant or strain that makes it more polar can lower it here, and yet raise it at room temperature, by bringing the Curie point nearer. No such permittivity has a check against measurements.", "A finer k-mesh moved a soft mode's force constant by up to 0.1 eV/Å² in rutile, anatase and SrTiO₃, which is about 3% of a permittivity of 100, and 30% of one of 1,000. Equivalent axes can differ by as much. Four cases were repeated whole on finer meshes, which moved their gaps by under 1%.", "In the first 63 repeats in Quantum ESPRESSO, with other potentials, PBEsol's 1/ε differed by a median 3%. Soft crystals differed more: KTaO₃'s permittivity was about 330 here and 2,500 there, and BaO's 109 and 75.", "The learned potential slightly favours polar forms. Of the first 135 cells that were searched again from another seed, two ended lower, by 1 and 4 meV per formula unit. "], "doubts": ["Some of these results are doubtful; see the notes after them."], "static_permittivity_normal_to_the_film": {"PBEsol": 17.9, "LDA": 16.9}, "principal_static_permittivities": {"PBEsol": [17.9, 244, 580], "LDA": [16.9, 710, 710]}, "optical_permittivity_along_a_b_c": {"PBEsol": [5.02, 5.02, 4.84], "LDA": [5.08, 5.08, 4.87]}, "normal to the film": {"static_permittivity's_numerical_range": {"PBEsol": [17.7, 18.0], "LDA": [16.8, 17.0]}, "permittivity_between_fields_of_±1_MV_per_cm": {"PBEsol": 17.9, "LDA": 16.8}, "polarisation_gained_in_each_field_uC_per_cm2": {"PBEsol": [1.5, 1.5], "LDA": [1.4, 1.4]}, "energy_stored_in_each_field_J_per_cm3": {"PBEsol": [0.75, 0.75], "LDA": [0.7, 0.7]}}, "soft_mode_along_a_b_c_per_cm": {"PBEsol": [46, 46, 213], "LDA": [42, 42, 224]}, "its_share_of_the_ions'_permittivity": {"PBEsol": [0.69, 0.69, 0.32], "LDA": [0.98, 0.98, 0.31]}, "the_cell's_lowest_and_highest_optical_vibration_per_cm": {"PBEsol": [27, 762]}, "gap_eV": {"PBEsol": 1.94, "LDA": 1.87, "HSE06": 3.44, "dielectric-dependent hybrid": 3.71}, "dielectric-dependent_hybrid's_share_of_exact_exchange": 0.2, "space_group": {"r²SCAN+rVV10": "I4/mmm", "PBEsol": "Fmm2, with a polar distortion", "LDA": "I4/mmm"}, "a_b_c_A": {"PBEsol": [3.949, 3.949, 12.335], "LDA": [3.911, 3.911, 12.221]}, "angles_deg": {"PBEsol": [90.0, 90.0, 90.0], "LDA": [90.0, 90.0, 90.0]}, "volume_per_formula_unit_A3": {"PBEsol": 96.2, "LDA": 93.47}, "polarisation_of_the_ions'_shifts_by_formal_charges_uC_per_cm2": {"PBEsol": 7.4, "LDA": 0.0}, "as_a_film": {"normal_along_a_b_c": [0.0, 0.0, 1.0], "energy_over_the_stress-free_cell_meV_per_formula_unit": {"PBEsol": 59.1, "LDA": 64.9}}, "notes_on_the_results": {"doubts": ["The cell has a polar distortion in PBEsol but not in r²SCAN+rVV10 and the LDA, so their static permittivities lie on opposite sides of a polar instability.", "In PBEsol the cell is polar, so its permittivity may be a frozen ferroelectric's, and far from that at room temperature."]}, "run_times": ["a search with the learned potential PET-MAD, 2 runs (28 atoms): 77 to 118 s each on 16 vCPUs (AMD EPYC).", "PBEsol relaxation in VASP, 4 runs (28 atoms): 161 to 281 s each on 16 vCPUs (AMD EPYC, Intel Xeon).", "PBEsol forces on displaced atoms in VASP, 3 runs (28 atoms): 853 to 1,040 s each on 16 vCPUs (AMD EPYC).", "r²SCAN+rVV10 relaxation in VASP, 3 runs (28 atoms): 786 to 2,235 s each on 16 vCPUs (AMD EPYC).", "PBEsol permittivity and Born charges by perturbation theory in VASP, 3 runs (28 atoms): 1,308 to 2,851 s each on 16 vCPUs (AMD EPYC, Intel Xeon).", "r²SCAN+rVV10 forces on displaced atoms in VASP, 5 runs (28 atoms): 626 to 951 s each on 16 vCPUs (AMD EPYC, Intel Xeon).", "r²SCAN+rVV10 relaxation under constant forces in VASP (28 atoms): 830 s on 16 vCPUs (AMD EPYC).", "r²SCAN+rVV10 levels on a fine mesh in VASP (28 atoms): 603 s on 16 vCPUs (AMD EPYC).", "PBEsol relaxation under constant forces in VASP (28 atoms): 246 s on 16 vCPUs (AMD EPYC).", "PBEsol levels on a fine mesh in VASP, 3 runs (28 atoms): 267 to 324 s each on 16 vCPUs (AMD EPYC).", "LDA relaxation in VASP, 2 runs (28 atoms): 342 to 434 s each on 16 vCPUs (AMD EPYC).", "LDA forces on displaced atoms in VASP, 2 runs (28 atoms): 329 to 429 s each on 16 vCPUs (AMD EPYC, Intel Xeon).", "LDA permittivity and Born charges by perturbation theory in VASP (28 atoms): 2,194 s on 16 vCPUs (AMD EPYC).", "LDA relaxation under constant forces in VASP (28 atoms): 212 s on 16 vCPUs (AMD EPYC).", "LDA levels on a fine mesh in VASP (28 atoms): 244 s on 16 vCPUs (AMD EPYC).", "HSE06 single point in VASP, 2 runs (28 atoms): 678 to 1,282 s each on 32 vCPUs (AMD EPYC, Intel Xeon).", "dielectric-dependent hybrid single point in VASP (28 atoms): 1,333 s on 32 vCPUs (Intel Xeon)."]}